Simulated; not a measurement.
{"material": "amorphous ZrSiO₄", "defect": "O vacancy", "method": "These results are calculated by density functional theory, in the hybrid HSE06 unless a key names another functional. The film is modelled by 6 periodic cells, with no surface, which were chosen from 8 for a low energy, a wide gap and few dangling bonds. First the learned potential PET-MAD-S 1.6 quenched them from the melt at about 70 K/ps, with springs to keep hot anions from pairing. r²SCAN then aged each by keeping whichever of over 100 local disturbances lowered it, and r²SCAN+rVV10 relaxed it to zero stress. Plain r²SCAN then relaxed its atoms once more. Each site is a random O atom of a cell. The film only relaxes about the defect, and isn't melted or annealed with it. The search can move the defect by a bond or more, and to another place at each charge. Our plane-wave PAW DFT code relaxed each charge at fixed volume and spin, first in r²SCAN (500 eV) from distorted starts and from the neighbouring charges' structures, and then in HSE06 (450 eV) from the best of those, at Γ. Spin–orbit coupling and zero-point motion are left out. Charged cells have Kumagai and Oba's correction, and vertical levels that of Gake et al., both in our own code, with the film's dielectric constants from perturbation theory in r²SCAN, at Γ in one to three of its cells.", "known_error": "In our tests, mostly on vacancies, H and main-group guests in oxides and nitrides, a site's thermodynamic level in HSE06 moved by 0.05 eV in VASP at the same structures (root mean square), by 0.2 in a cell four times as large, and by 0.2 with 60% more starts, which moved a mean of six sites by 0.1. Most hardly moved, and a few by 1 eV or more. Those starts moved HSE06's vertical levels by 0.4 eV, and formation energies in both HSE06 and r²SCAN by 0.2, apart from two sites in Si₃N₄. Where we compared them, HSE06's gaps of such cells lay from about 1.5 eV under measured ones (SiO₂ and AlN) to about 1 over (Nb₂O₅), so whether a level near an edge is in a real film's gap isn't settled.", "check_against_measurements": "In HSE06, eleven vertical levels in amorphous oxides were 0.9 eV from measured absorption, photoemission and detrapping energies (root mean square), which misses our bar of 0.6, though an absorption also has the attraction that these leave out. The error in a change was 1.2 eV, against 2.1 for predicting none. HSE06's thermodynamic levels in two silicate glasses failed against redox potentials in melts: under 80% of pairs were in order, and changes were worse than predicting none. A melt compensates each charge and these cells don't, and the errors follow the defect's charge, by about 1 eV for each unit.", "definitions": "A level is the Fermi level at which two relaxed charges are equal in energy, whatever barrier lies between them. A vertical level keeps the atoms of its first charge, and has no attraction between electron and hole. Each method's edges are its own highest filled and lowest empty levels of the same cell with nothing added. They can be tail states, and they and the film's own traps can lie on the miscoordinated atoms that a fast quench leaves. U is the level at which a charge gains an electron less that at which it loses one. It is given only at sites where every carrier is on or beside the defect, so its mean needn't be the difference of the mean levels. A carrier counts as spread if under about half of it lies in a sphere of 15 atoms' volume. So small a cell can't hold a shallow, hydrogen-like state. A state with no unpaired electron is spin-restricted. Each method has its own state of each charge, which is the lowest that it found, except that one with a spread carrier has to be 0.7 eV lower to count, and one with a carrier trapped elsewhere 0.5 eV. Charges that weren't tried can be lower, as the film itself can trap further carriers. A bond is any contact within 0.45 Å of the covalent radii's sum that no third atom bridges at over 80°. Formation energies have the Fermi level at the method's own valence edge, and exchange atoms with O₂ molecules. They leave out what the glass itself gained, where undoing the defect shows a gain. That as first relaxed is of the vacancy where it was made, with no search.", "charges_tried": ["+2", "+1", "0", "−1", "−2"], "sites": 6, "levels": [{"charges": "+2/+1", "above_valence_edge_in_hse06_ev": {"mean": 4.34, "standard_deviation": 0.4, "sites": 6}, "below_conduction_edge_in_hse06_ev": {"mean": 1.23, "standard_deviation": 0.34, "sites": 6}, "above_valence_edge_by_site_in_hse06_ev": [4.28, 4.32, 4.98, 3.82, 4.1, 4.56], "above_valence_edge_where_all_carriers_are_on_or_beside_the_defect_in_hse06_ev": {"mean": 4.13, "standard_deviation": 0.23, "sites": 4}, "above_valence_edge_in_r2scan_ev": {"mean": 3.45, "standard_deviation": 0.37, "sites": 6}, "notes_on_hse06": ["At 2 of the 6 sites a carrier lies mainly on the film's atoms beyond the defect's first neighbours at charge +1, in a trap that the film has anyway or that the defect made, or the defect has moved."]}, {"charges": "+1/0", "above_valence_edge_in_hse06_ev": {"mean": 3.73, "standard_deviation": 0.43, "sites": 6}, "below_conduction_edge_in_hse06_ev": {"mean": 1.83, "standard_deviation": 0.46, "sites": 6}, "above_valence_edge_by_site_in_hse06_ev": [3.92, 3.19, 4.34, 3.97, 3.64, 3.35], "above_valence_edge_where_all_carriers_are_on_or_beside_the_defect_in_hse06_ev": {"mean": 3.68, "standard_deviation": 0.36, "sites": 4}, "above_valence_edge_in_r2scan_ev": {"mean": 2.97, "standard_deviation": 0.46, "sites": 6}, "notes_on_hse06": ["At 2 of the 6 sites a carrier lies mainly on the film's atoms beyond the defect's first neighbours at charge +1, in a trap that the film has anyway or that the defect made, or the defect has moved."]}, {"charges": "0/−1", "above_valence_edge_in_hse06_ev": {"mean": 5.02, "standard_deviation": 0.21, "sites": 6}, "below_conduction_edge_in_hse06_ev": {"mean": 0.55, "standard_deviation": 0.18, "sites": 6}, "above_valence_edge_by_site_in_hse06_ev": [5.33, 5.16, 5.0, 4.75, 4.85, 5.04], "above_valence_edge_where_all_carriers_are_on_or_beside_the_defect_in_hse06_ev": {"mean": 5.1, "standard_deviation": 0.2, "sites": 4}, "above_valence_edge_in_r2scan_ev": {"mean": 4.22, "standard_deviation": 0.28, "sites": 6}, "notes_on_hse06": ["At 2 of the 6 sites a carrier lies mainly on the film's atoms beyond the defect's first neighbours at charge −1, in a trap that the film has anyway or that the defect made, or the defect has moved."]}, {"charges": "−1/−2", "above_valence_edge_in_hse06_ev": {"mean": 5.19, "standard_deviation": 0.42, "sites": 6}, "below_conduction_edge_in_hse06_ev": {"mean": 0.38, "standard_deviation": 0.33, "sites": 6}, "above_valence_edge_by_site_in_hse06_ev": [5.2, 4.64, 5.58, 4.77, 5.27, 5.68], "above_valence_edge_where_all_carriers_are_on_or_beside_the_defect_in_hse06_ev": {"mean": 5.38, "standard_deviation": 0.26, "sites": 3}, "above_valence_edge_in_r2scan_ev": {"mean": 4.27, "standard_deviation": 0.37, "sites": 6}, "notes_on_hse06": ["At 2 of the 6 sites a carrier lies mainly on the film's atoms beyond the defect's first neighbours at charge −1 and −2, in a trap that the film has anyway or that the defect made, or the defect has moved.", "At 1 of the 6 sites a carrier lies mainly on the film's atoms beyond the defect's first neighbours at charge −2, in a trap that the film has anyway or that the defect made, or the defect has moved.", "At 1 of the 6 sites it lies above the conduction edge, so charge −2 is at best metastable."]}, {"charges": "+2/0", "above_valence_edge_in_hse06_ev": {"mean": 4.04, "standard_deviation": 0.32, "sites": 6}, "below_conduction_edge_in_hse06_ev": {"mean": 1.53, "standard_deviation": 0.31, "sites": 6}, "above_valence_edge_by_site_in_hse06_ev": [4.1, 3.75, 4.66, 3.89, 3.87, 3.95], "above_valence_edge_in_r2scan_ev": {"mean": 3.21, "standard_deviation": 0.33, "sites": 6}}, {"charges": "0/−2", "above_valence_edge_in_hse06_ev": {"mean": 5.11, "standard_deviation": 0.24, "sites": 6}, "below_conduction_edge_in_hse06_ev": {"mean": 0.46, "standard_deviation": 0.13, "sites": 6}, "above_valence_edge_by_site_in_hse06_ev": [5.27, 4.9, 5.29, 4.76, 5.06, 5.36], "above_valence_edge_where_all_carriers_are_on_or_beside_the_defect_in_hse06_ev": {"mean": 5.23, "standard_deviation": 0.15, "sites": 3}, "above_valence_edge_in_r2scan_ev": {"mean": 4.24, "standard_deviation": 0.23, "sites": 6}, "notes_on_hse06": ["At 3 of the 6 sites a carrier lies mainly on the film's atoms beyond the defect's first neighbours at charge −2, in a trap that the film has anyway or that the defect made, or the defect has moved."]}], "vertical_levels": [{"from_charge": "+2", "to_charge": "+1", "above_valence_edge_in_hse06_ev": {"mean": 5.2, "standard_deviation": 0.17, "sites": 3}, "below_conduction_edge_in_hse06_ev": {"mean": 0.28, "standard_deviation": 0.03, "sites": 3}, "above_valence_edge_by_site_in_hse06_ev": [null, 5.19, null, 5.04, 5.38, null], "notes_on_hse06": ["At 3 of the 6 sites there is no value, as a carrier lay away from the defect, the orbital nearest the gap wasn't the defect's, the changed state wasn't found on it, or a calculation failed. The mean leaves such sites out."]}, {"from_charge": "+1", "to_charge": "+2", "above_valence_edge_in_hse06_ev": {"mean": 2.14, "standard_deviation": 0.86, "sites": 4}, "below_conduction_edge_in_hse06_ev": {"mean": 3.39, "standard_deviation": 0.84, "sites": 4}, "above_valence_edge_by_site_in_hse06_ev": [3.01, 0.99, null, 2.46, 2.09, null], "notes_on_hse06": ["At 2 of the 6 sites there is no value, as a carrier lay away from the defect, the orbital nearest the gap wasn't the defect's, the changed state wasn't found on it, or a calculation failed. The mean leaves such sites out."]}, {"from_charge": "+1", "to_charge": "0", "above_valence_edge_in_hse06_ev": {"mean": 5.11, "standard_deviation": 0.22, "sites": 3}, "below_conduction_edge_in_hse06_ev": {"mean": 0.38, "standard_deviation": 0.29, "sites": 3}, "above_valence_edge_by_site_in_hse06_ev": [null, 4.87, null, 5.28, 5.2, null], "notes_on_hse06": ["At 3 of the 6 sites there is no value, as a carrier lay away from the defect, the orbital nearest the gap wasn't the defect's, the changed state wasn't found on it, or a calculation failed. The mean leaves such sites out."]}, {"from_charge": "0", "to_charge": "+1", "above_valence_edge_in_hse06_ev": {"mean": 1.3, "standard_deviation": 0.77, "sites": 5}, "below_conduction_edge_in_hse06_ev": {"mean": 4.31, "standard_deviation": 0.78, "sites": 5}, "above_valence_edge_by_site_in_hse06_ev": [0.14, 1.28, 1.58, null, 2.26, 1.26], "notes_on_hse06": ["At 1 of the 6 sites there is no value, as a carrier lay away from the defect, the orbital nearest the gap wasn't the defect's, the changed state wasn't found on it, or a calculation failed. The mean leaves such sites out."]}, {"from_charge": "0", "to_charge": "−1", "above_valence_edge_in_hse06_ev": {"mean": 5.85, "standard_deviation": 0.05, "sites": 2}, "below_conduction_edge_in_hse06_ev": {"mean": -0.2, "standard_deviation": 0.02, "sites": 2}, "above_valence_edge_by_site_in_hse06_ev": [null, null, null, null, 5.81, 5.89], "notes_on_hse06": ["At 4 of the 6 sites there is no value, as a carrier lay away from the defect, the orbital nearest the gap wasn't the defect's, the changed state wasn't found on it, or a calculation failed. The mean leaves such sites out.", "At 2 of the 6 sites it lies within the conduction band."]}, {"from_charge": "−1", "to_charge": "0", "above_valence_edge_in_hse06_ev": {"mean": 4.02, "standard_deviation": 0.14, "sites": 4}, "below_conduction_edge_in_hse06_ev": {"mean": 1.59, "standard_deviation": 0.19, "sites": 4}, "above_valence_edge_by_site_in_hse06_ev": [4.02, 4.14, null, null, 3.83, 4.11], "notes_on_hse06": ["At 2 of the 6 sites there is no value, as a carrier lay away from the defect, the orbital nearest the gap wasn't the defect's, the changed state wasn't found on it, or a calculation failed. The mean leaves such sites out."]}, {"from_charge": "−1", "to_charge": "−2", "above_valence_edge_in_hse06_ev": {"mean": 6.18, "sites": 1}, "below_conduction_edge_in_hse06_ev": {"mean": -0.55, "sites": 1}, "above_valence_edge_by_site_in_hse06_ev": [null, null, null, null, 6.18, null], "notes_on_hse06": ["At 5 of the 6 sites there is no value, as a carrier lay away from the defect, the orbital nearest the gap wasn't the defect's, the changed state wasn't found on it, or a calculation failed. The mean leaves such sites out.", "At 1 of the 6 sites it lies within the conduction band."]}, {"from_charge": "−2", "to_charge": "−1", "above_valence_edge_in_hse06_ev": {"mean": 4.39, "standard_deviation": 0.35, "sites": 3}, "below_conduction_edge_in_hse06_ev": {"mean": 1.26, "standard_deviation": 0.34, "sites": 3}, "above_valence_edge_by_site_in_hse06_ev": [4.03, null, null, null, 4.4, 4.73], "notes_on_hse06": ["At 3 of the 6 sites there is no value, as a carrier lay away from the defect, the orbital nearest the gap wasn't the defect's, the changed state wasn't found on it, or a calculation failed. The mean leaves such sites out."]}], "u_by_charge_in_hse06_ev": {"+1": {"mean": -0.45, "standard_deviation": 0.53, "sites": 4}, "0": {"mean": 1.53, "standard_deviation": 0.4, "sites": 3}, "−1": {"mean": 0.31, "standard_deviation": 0.4, "sites": 3}}, "neutral_formation_energy_as_first_relaxed_in_hse06_ev": {"mean": 5.49, "standard_deviation": 0.65, "sites": 6}, "neutral_formation_energy_as_first_relaxed_in_r2scan_ev": {"mean": 5.69, "standard_deviation": 0.6, "sites": 6}, "states_in_hse06": [{"charge": "+2", "sites_where_it_is_the_lowest_of_the_charges_tried_somewhere_in_the_gap": 6, "sites_by_unpaired_electrons": {"0": 6}, "formation_energy_in_hse06_ev": {"mean": -2.96, "standard_deviation": 0.68, "sites": 6}, "formation_energy_in_r2scan_ev": {"mean": -1.09, "standard_deviation": 0.56, "sites": 6}}, {"charge": "+1", "sites_by_where_its_carriers_lie": {"on or beside the defect": 4, "some trapped elsewhere in the film": 2}, "sites_where_it_is_the_lowest_of_the_charges_tried_somewhere_in_the_gap": 1, "sites_by_unpaired_electrons": {"1": 6}, "sites_by_element_with_most_spin": {"Zr": 5, "Si": 1}, "formation_energy_in_hse06_ev": {"mean": 1.39, "standard_deviation": 0.44, "sites": 6}, "formation_energy_in_r2scan_ev": {"mean": 2.36, "standard_deviation": 0.37, "sites": 6}}, {"charge": "0", "sites_by_where_its_carriers_lie": {"on or beside the defect": 6}, "sites_where_it_is_the_lowest_of_the_charges_tried_somewhere_in_the_gap": 6, "sites_by_unpaired_electrons": {"0": 6}, "formation_energy_in_hse06_ev": {"mean": 5.12, "standard_deviation": 0.18, "sites": 6}, "formation_energy_in_r2scan_ev": {"mean": 5.33, "standard_deviation": 0.2, "sites": 6}}, {"charge": "−1", "sites_by_where_its_carriers_lie": {"on or beside the defect": 4, "some trapped elsewhere in the film": 2}, "sites_where_it_is_the_lowest_of_the_charges_tried_somewhere_in_the_gap": 4, "sites_by_unpaired_electrons": {"1": 6}, "sites_by_element_with_most_spin": {"Zr": 6}, "formation_energy_in_hse06_ev": {"mean": 10.14, "standard_deviation": 0.28, "sites": 6}, "formation_energy_in_r2scan_ev": {"mean": 9.55, "standard_deviation": 0.38, "sites": 6}}, {"charge": "−2", "sites_by_where_its_carriers_lie": {"on or beside the defect": 3, "some trapped elsewhere in the film": 3}, "sites_where_it_is_the_lowest_of_the_charges_tried_somewhere_in_the_gap": 5, "sites_by_unpaired_electrons": {"0": 6}, "formation_energy_in_hse06_ev": {"mean": 15.33, "standard_deviation": 0.58, "sites": 6}, "formation_energy_in_r2scan_ev": {"mean": 13.82, "standard_deviation": 0.58, "sites": 6}}], "film": {"cells": 6, "atoms_in_a_cell": {"O": 72, "Si": 18, "Zr": 18}, "atoms_of_all_its_cells_by_number_of_bonds_in_r2scan": {"O": {"2": 202, "3": 216, "4": 14}, "Si": {"4": 105, "5": 3}, "Zr": {"5": 14, "6": 57, "7": 35, "8": 2}}, "density_in_r2scan_rvv10_g_per_cm3": 3.78, "static_dielectric_constant_in_r2scan": 10.42, "electronic_dielectric_constant_in_r2scan": 3.32, "gap_in_hse06_ev": 5.57, "gap_in_r2scan_ev": 4.33, "cells_found_to_trap_one_hole_stably_with_nothing_added_in_hse06": "6 of 6", "level_of_that_hole_above_valence_edge_in_hse06_ev": {"mean": 0.85, "standard_deviation": 0.1, "sites": 6}, "cells_found_to_trap_one_electron_stably_with_nothing_added_in_hse06": "6 of 6", "level_of_that_electron_above_valence_edge_in_hse06_ev": {"mean": 5.01, "standard_deviation": 0.16, "sites": 6}}, "run_times": ["a batch of r²SCAN relaxations in our DFT code, 178 runs (107 to 108 atoms): 12 to 1,155 s each on 16 vCPUs (AMD EPYC, Intel Xeon).", "a batch of HSE06 relaxations in our DFT code, 47 runs (2 to 108 atoms): 22 to 785 s each on 16 vCPUs (AMD EPYC).", "a batch of HSE06 single points in our DFT code, 6 runs (107 atoms): 71 to 2,535 s each on 16 vCPUs (AMD EPYC)."]}